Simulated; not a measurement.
{"formula": "Cs4Ca3Cl10", "space_group": "I4/mmm", "property": "spin–orbit splittings at the band edges", "method": {"name": "r²SCAN with spin–orbit coupling", "program": "dft", "known_error": "In our tests on 11 semiconductors with no atom heavier than tellurium, r²SCAN's split-off energies were typically 5% under the measured ones (in Carrier and Wei, arXiv:cond-mat/0403409), while its gaps are usually too narrow, and its spin splittings have had only one test against measurement (Sakano et al., arXiv:1205.3005)."}, "notes": ["The bands, and so the gap, were made self-consistent with spin–orbit coupling, with no atom moved.", "The crystal has an inversion, which with time reversal keeps every level twofold, so no band's spins are split.", "Coordinates of k are in the reciprocal axes of the conventional cell.", "The remaining notes are on the crystal's structure and ground state.", "The gap of a halide in r²SCAN+rVV10 is typically 25 to 35% too narrow, by our tests."], "structure": {"cell": {"a": 5.356, "c": 38.466}, "sites": [["Cs", "4e", 0, 0, 0.2987], ["Cs", "4e", 0, 0, 0.4314], ["Ca", "2a", 0, 0, 0], ["Ca", "4e", 0, 0, 0.1404], ["Cl", "4c", 0, 0.5, 0], ["Cl", "4e", 0, 0, 0.0699], ["Cl", "4e", 0, 0, 0.2102], ["Cl", "8g", 0, 0.5, 0.1378]], "relaxed_in": "r²SCAN+rVV10", "starting_structure": "a calculated one from the Alexandria database"}, "values": {"r²SCAN_gap_without_the_coupling_eV": 6.03, "r²SCAN_gap_with_the_coupling_eV": 6.02, "valence_top_at": "zone-boundary point k = (0.5, 0.5, 0)", "conduction_bottom_at": "Γ", "valence_spin_splitting_meV": 0, "valence_spin_splitting_coefficient_α_eV_Å": 0, "conduction_spin_splitting_meV": 0, "conduction_spin_splitting_coefficient_α_eV_Å": 0}, "ground_state": {"method": "r²SCAN+rVV10", "program": "dft", "energy_above_hull_meV_per_atom": 1, "magnetic_order": "none"}, "notes_on_the_results": {"notes": ["Without the coupling, neither edge is a threefold level that lies clear of the other bands, so no split-off energy is given."]}, "run_times": {"this_property": ["r²SCAN single point, 2 runs (17 atoms): 7 s (25 k-points) and 14 s (81 k-points) on 4 vCPUs (AMD EPYC).", "r²SCAN single point with band energies (17 atoms, 25 k-points, bands at 30 k-points): 12 s on 16 vCPUs (AMD EPYC).", "r²SCAN single point with band energies (17 atoms, 25 k-points, bands at 8 k-points): 15 s on 4 vCPUs (Intel Xeon).", "r²SCAN+SOC single point with band energies (17 atoms, 25 k-points, with a search for the band edges over many further k-points): 17 s on 16 vCPUs (AMD EPYC).", "Together these used 10 vCPU-minutes."]}}